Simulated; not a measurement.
{"material": "amorphous SiO₂/largely crystalline HfO₂ with an oxide layer of Lu", "family": "dipole layers between amorphous silica and largely crystalline hafnia", "design": {"dopant": "Lu", "codopant": null, "share": 50}, "added_cations_1e14_per_cm2": {"Lu": 7.26}, "method": "Learned potentials made this structure. NEP89 quenched the two films, and PET-MAD relaxed them, and then, with every mass set to 25 u, melted the middle of the stack at 5000 K, held it at 3200 K for 4.5 ps, cooled it to 1400 K in 9 ps and then to 100 K, and relaxed it. r²SCAN at 500 eV (PAW, Γ point, dipole correction) then relaxed it for up to 12 steps, towards 0.12 eV/Å. Atoms tagged 0 stayed where the potentials put them, and those tagged 2 moved as one body. The undoped stacks' and crystalline oxides' values were calculated beforehand in the DFT code, with the same PAW files. A threshold shift is the vacuum step of a blank, which is the same stack with a layer of HfO₂, less this stack's.", "check_against_measurements": "This method missed its check: for six elements, differences between mean shifts were 0.32 V off, where 0.25 was allowed and predicting no change gives 0.44. That supports a large change's direction, and not its size. The other quantities are unchecked. No measured shift was compared for Lu.", "limits": "There is no silicon channel, gate metal or fixed charge, and the layer was put at the interface by hand. The potentials have no explicit long-range electrostatics. PET-MAD's energies favour large dipoles more than r²SCAN's do, so it probably exaggerates differences between layers. The slab's free faces can set its gap. The melt's height is fixed by an assumed volume for each oxide, which the added thickness mostly repeats.", "note": "This is one small glass. Its step scatters from glass to glass by 0.6 to 1.2 V, depending on the layer, so only the mean of many is a prediction. A state's shares are as the DFT code divides it among the atoms, and another division would give other shares.", "zero_of_the_shifts": "The blank only adds HfO₂ to HfO₂, which should shift nothing, yet its vacuum step lies 0.26 ± 0.05 V from that of the stack with no layer, for an unknown cause. So the zero of these shifts is unsure by about that much, and those from the blank were mostly more negative than the measured ones. This layer's mean shift is negative from the blank and positive from the stack with no layer, so the calculation doesn't show which way it moves a threshold.", "threshold_shift_of_all_cells_V": {"mean": -0.252, "standard_error": 0.076, "cells": 128, "mean_from_the_stack_with_no_layer": 0.013}, "r2SCAN": {"vacuum_step_hafnia_less_silica_eV": -1.629, "slab_gap_eV": 3.841, "highest_filled_state_shares": {"O": 0.94, "Si": 0.03, "Hf": 0.01, "Lu": 0.02}, "lowest_empty_state_shares": {"O": 0.39, "Si": 0.0, "Hf": 0.61, "Lu": 0.0}, "threshold_shift_V": 0.339, "largest_force_left_eV_per_angstrom": 0.173, "dopants": {"Lu": {"effective_coordination_number": 4.96, "oxygen_bond_angstrom": 2.197, "share_of_its_oxygens_on_Si": 0.37, "share_of_its_oxygens_on_Hf": 0.7}}, "Si_O_Si_bridges": 42, "oxygens_on_one_Si": 12, "O_O_bonds": 0}, "structure_from_the_learned_potentials": {"cell_angstrom": [10.5, 10.5, 29.0], "elements": "O Si O Si O O O Si Si Si Si O O O O O O O Si O O O O O O O O Si Si O O O Si Si Si Si O O O O O Si O Si Si O O Si O O O Si Si Si O O Si O O O O O O O O O O Si Si O O Si O O O Hf Hf O O O O Hf Hf O O Hf O O O Hf Hf O Hf O O O O O O Hf Hf Hf O Hf Hf O O O O O O O O O Hf Hf Hf O O O O Hf Hf O O O Hf O O Hf O Hf Hf O Hf O O O O Hf O O O O Lu O Lu Lu O Lu O O O Lu Lu O O Lu O Lu O O O O", "tags": "00011100100010000111001100100010110000110000111000011111110011111011111012211122112222122111112111222211121111111112222122222211112121212212222211111111111111111111", "positions_angstrom": [[5.39, 8.342, 5.762], [2.246, 3.444, 5.846], [2.34, 6.485, 7.83], [2.335, 8.947, 11.522], [9.17, 5.118, 10.504], [7.136, 9.29, 14.806], [1.194, 2.421, 5.128], [0.856, 8.887, 6.344], [8.954, 4.031, 9.304], [4.861, 2.137, 6.461], [2.404, 6.354, 6.201], [0.125, 1.775, 7.454], [9.673, 9.287, 10.277], [1.341, 10.381, 5.907], [5.27, 7.155, 8.078], [6.27, 3.005, 6.472], [5.158, 4.375, 8.321], [3.787, 3.529, 10.393], [1.65, 1.305, 11.178], [4.134, 6.022, 11.293], [3.773, 2.955, 5.554], [7.704, 4.504, 8.356], [8.971, 7.416, 14.185], [9.655, 2.482, 14.362], [3.962, 6.274, 5.832], [1.108, 8.76, 7.942], [2.313, 8.019, 10.195], [6.443, 4.4, 7.325], [5.823, 9.786, 6.376], [7.312, 9.922, 5.787], [7.538, 0.257, 10.312], [1.628, 7.661, 5.606], [8.964, 3.185, 13.032], [7.478, 1.85, 10.625], [0.986, 2.712, 8.434], [5.941, 8.342, 8.933], [6.418, 5.698, 6.333], [5.719, 9.681, 8.004], [0.074, 6.453, 12.039], [0.845, 9.027, 12.34], [4.353, 1.982, 8.012], [0.433, 1.247, 5.95], [5.031, 0.62, 5.902], [8.786, 10.09, 6.34], [10.032, 9.844, 11.752], [5.225, 8.266, 10.385], [3.066, 8.354, 12.854], [1.553, 7.498, 8.844], [9.752, 8.802, 6.077], [9.444, 0.815, 5.488], [1.853, 4.984, 5.511], [3.159, 4.731, 11.296], [0.25, 5.696, 10.612], [5.458, 6.972, 11.411], [0.115, 0.834, 11.575], [2.71, 4.634, 12.88], [8.66, 9.012, 14.312], [6.046, 2.41, 10.092], [0.121, 3.906, 9.081], [8.699, 10.322, 7.955], [7.545, 8.32, 9.166], [8.103, 4.47, 13.454], [10.376, 3.588, 12.329], [0.23, 6.732, 9.354], [1.609, 1.893, 9.669], [2.088, 3.343, 7.445], [1.76, 5.11, 10.568], [8.372, 9.693, 9.398], [4.809, 3.044, 9.228], [8.613, 2.518, 9.686], [7.932, 2.202, 12.146], [5.295, 6.881, 6.476], [7.98, 1.27, 16.694], [7.787, 0.517, 23.867], [7.459, 9.267, 22.054], [4.672, 5.924, 19.452], [7.225, 0.576, 18.301], [0.979, 7.462, 20.277], [10.228, 0.522, 23.817], [4.93, 9.274, 21.858], [6.173, 3.879, 20.259], [1.28, 3.218, 13.861], [1.096, 4.017, 22.343], [2.536, 4.016, 23.869], [4.977, 7.522, 23.816], [8.933, 5.768, 23.443], [0.906, 4.002, 20.167], [7.787, 4.017, 23.872], [2.21, 2.267, 22.055], [10.147, 2.437, 19.69], [5.214, 8.876, 14.325], [6.059, 9.308, 18.12], [7.228, 3.844, 18.673], [6.033, 0.576, 20.173], [2.537, 0.516, 23.869], [9.142, 4.329, 19.003], [8.263, 2.004, 19.366], [1.493, 1.269, 14.875], [7.459, 2.269, 22.056], [3.681, 5.767, 23.444], [3.682, 9.266, 23.443], [6.346, 4.019, 22.344], [0.463, 1.884, 17.889], [10.485, 5.798, 19.612], [10.235, 9.025, 19.753], [2.209, 9.267, 22.055], [3.68, 7.784, 19.243], [9.026, 7.26, 19.674], [6.1, 7.577, 20.197], [6.439, 5.723, 18.385], [2.21, 2.191, 12.363], [5.901, 2.348, 18.124], [3.706, 4.104, 19.59], [1.425, 7.652, 15.322], [4.556, 2.263, 19.663], [1.096, 0.518, 22.344], [8.933, 2.268, 23.445], [10.228, 4.023, 23.813], [10.182, 2.274, 21.859], [5.714, 7.563, 12.909], [7.788, 7.517, 23.868], [1.097, 7.518, 22.341], [8.932, 9.267, 23.443], [2.537, 7.516, 23.867], [10.181, 9.277, 21.857], [10.18, 5.776, 21.858], [4.875, 9.282, 19.791], [8.448, 7.036, 16.963], [8.564, 9.603, 18.77], [1.952, 0.472, 18.394], [2.209, 5.766, 22.054], [7.477, 7.685, 18.441], [6.346, 7.518, 22.343], [3.49, 0.351, 19.728], [6.346, 0.517, 22.342], [3.223, 2.111, 17.933], [7.46, 5.767, 22.057], [10.228, 7.522, 23.814], [2.666, 10.202, 16.681], [3.682, 2.266, 23.445], [4.932, 2.273, 21.86], [4.977, 4.021, 23.816], [4.978, 0.519, 23.815], [4.93, 5.776, 21.859], [1.982, 9.646, 14.57], [1.02, 9.151, 18.26], [3.468, 1.56, 15.757], [2.434, 4.182, 17.601], [4.176, 8.029, 15.68], [8.337, 6.204, 12.431], [0.612, 5.082, 14.637], [4.088, 0.04, 14.345], [8.808, 9.61, 12.761], [2.723, 7.702, 17.202], [10.149, 6.514, 15.872], [2.646, 3.496, 15.581], [0.6, 0.542, 20.137], [1.699, 6.461, 13.456], [9.882, 9.722, 15.142], [9.899, 1.176, 15.934], [6.779, 6.18, 11.049], [2.614, 10.468, 11.094], [3.716, 5.815, 17.66], [0.869, 5.864, 17.779]]}, "structure_after_r2SCAN": {"cell_angstrom": [10.5, 10.5, 29.0], "elements": "O Si O Si O O O Si Si Si Si O O O O O O O Si O O O O O O O O Si Si O O O Si Si Si Si O O O O O Si O Si Si O O Si O O O Si Si Si O O Si O O O O O O O O O O Si Si O O Si O O O Hf Hf O O O O Hf Hf O O Hf O O O Hf Hf O Hf O O O O O O Hf Hf Hf O Hf Hf O O O O O O O O O Hf Hf Hf O O O O Hf Hf O O O Hf O O Hf O Hf Hf O Hf O O O O Hf O O O O Lu O Lu Lu O Lu O O O Lu Lu O O Lu O Lu O O O O", "tags": "00011100100010000111001100100010110000110000111000011111110011111011111012211122112222122111112111222211121111111112222122222211112121212212222211111111111111111111", "positions_angstrom": [[5.39, 8.342, 5.762], [2.246, 3.444, 5.846], [2.34, 6.485, 7.83], [2.3, 8.901, 11.477], [9.147, 5.114, 10.474], [6.836, 9.235, 14.665], [1.194, 2.421, 5.128], [0.856, 8.887, 6.344], [8.957, 4.019, 9.277], [4.861, 2.137, 6.461], [2.404, 6.354, 6.201], [0.125, 1.775, 7.454], [9.654, 9.227, 10.264], [1.341, 10.381, 5.907], [5.27, 7.155, 8.078], [6.27, 3.005, 6.472], [5.158, 4.375, 8.321], [3.767, 3.468, 10.36], [1.626, 1.228, 11.121], [4.04, 5.979, 11.294], [3.773, 2.955, 5.554], [7.704, 4.504, 8.356], [8.699, 7.407, 13.99], [9.588, 2.503, 14.246], [3.962, 6.274, 5.832], [1.108, 8.76, 7.942], [2.326, 7.947, 10.187], [6.443, 4.4, 7.325], [5.823, 9.786, 6.376], [7.312, 9.922, 5.787], [7.55, 0.261, 10.313], [1.628, 7.661, 5.606], [9.006, 3.255, 12.902], [7.479, 1.863, 10.581], [0.986, 2.712, 8.434], [5.941, 8.342, 8.933], [6.418, 5.698, 6.333], [5.719, 9.681, 8.004], [0.045, 6.426, 12.048], [0.817, 9.016, 12.306], [4.353, 1.982, 8.012], [0.433, 1.247, 5.95], [5.031, 0.62, 5.902], [8.786, 10.09, 6.34], [9.988, 9.822, 11.728], [5.187, 8.242, 10.365], [3.073, 8.284, 12.763], [1.553, 7.498, 8.844], [9.752, 8.802, 6.077], [9.444, 0.815, 5.488], [1.853, 4.984, 5.511], [3.139, 4.633, 11.287], [0.238, 5.669, 10.622], [5.399, 6.864, 11.277], [0.074, 0.801, 11.503], [2.76, 4.431, 12.857], [8.372, 8.974, 14.198], [6.05, 2.403, 10.052], [0.121, 3.906, 9.081], [8.699, 10.322, 7.955], [7.537, 8.318, 9.18], [8.267, 4.607, 13.388], [10.434, 3.503, 12.187], [0.239, 6.71, 9.361], [1.616, 1.89, 9.652], [2.088, 3.343, 7.445], [1.741, 5.073, 10.606], [8.368, 9.692, 9.392], [4.812, 3.035, 9.208], [8.622, 2.499, 9.634], [7.89, 2.312, 12.088], [5.295, 6.881, 6.476], [7.592, 1.567, 16.67], [7.343, 0.01, 23.449], [7.015, 8.76, 21.635], [4.318, 5.434, 19.066], [6.798, 0.122, 17.944], [0.478, 6.959, 19.867], [9.784, 0.015, 23.398], [4.487, 8.766, 21.439], [5.744, 3.28, 19.745], [1.282, 2.989, 13.818], [0.653, 3.51, 21.924], [2.092, 3.508, 23.451], [4.534, 7.014, 23.397], [8.489, 5.26, 23.024], [0.428, 3.54, 19.755], [7.343, 3.51, 23.453], [1.766, 1.76, 21.636], [9.632, 1.972, 19.342], [4.936, 8.609, 14.149], [5.636, 8.835, 17.689], [6.82, 3.202, 18.065], [5.66, 0.059, 19.737], [2.093, 0.009, 23.45], [8.64, 3.783, 18.61], [7.757, 1.444, 19.146], [1.254, 1.036, 14.893], [7.015, 1.761, 21.637], [3.238, 5.259, 23.025], [3.239, 8.758, 23.024], [5.903, 3.511, 21.926], [0.02, 1.443, 17.62], [9.946, 5.319, 19.212], [9.774, 8.544, 19.327], [1.765, 8.76, 21.636], [3.248, 7.31, 18.961], [8.525, 6.807, 19.264], [5.691, 7.083, 19.773], [6.048, 5.17, 17.953], [2.241, 1.988, 12.36], [5.235, 1.696, 17.626], [3.26, 3.701, 19.28], [1.064, 7.489, 15.102], [4.092, 1.834, 19.328], [0.652, 0.01, 21.925], [8.489, 1.76, 23.026], [9.784, 3.515, 23.394], [9.738, 1.767, 21.44], [5.809, 7.394, 12.765], [7.344, 7.01, 23.45], [0.653, 7.01, 21.922], [8.488, 8.76, 23.025], [2.093, 7.008, 23.448], [9.737, 8.769, 21.439], [9.737, 5.269, 21.439], [4.448, 8.806, 19.374], [8.037, 6.481, 16.56], [8.156, 9.151, 18.244], [1.522, 0.019, 18.135], [1.765, 5.258, 21.636], [7.022, 7.165, 17.983], [5.903, 7.01, 21.924], [3.071, -0.127, 19.444], [5.902, 0.009, 21.924], [2.617, 1.747, 17.813], [7.016, 5.259, 21.638], [9.784, 7.015, 23.395], [2.545, 9.749, 16.589], [3.238, 1.759, 23.026], [4.488, 1.766, 21.442], [4.533, 3.514, 23.397], [4.534, 0.011, 23.396], [4.487, 5.268, 21.441], [1.787, 9.499, 14.509], [0.609, 8.69, 17.893], [3.438, 1.274, 15.823], [1.971, 3.843, 17.385], [3.848, 7.571, 15.336], [8.176, 6.278, 12.211], [0.692, 4.858, 14.541], [3.9, -0.195, 14.332], [8.73, 9.662, 12.712], [2.357, 7.338, 16.91], [9.796, 6.182, 15.464], [2.616, 3.154, 15.454], [0.129, 0.033, 19.78], [1.759, 6.281, 13.395], [9.46, 9.635, 15.196], [9.525, 1.12, 15.754], [6.643, 6.021, 10.783], [2.561, 10.385, 10.958], [3.304, 5.421, 17.338], [0.377, 5.444, 17.434]]}, "run_times": ["melt and quench of 2 cells with the learned potential PET-MAD, 64 runs (164 atoms): 2,737 to 4,659 s each on 4 vCPUs (AMD EPYC, Intel Xeon).", "r²SCAN relaxation, 128 runs (164 atoms): 130 to 1,307 s each on 16 vCPUs (AMD EPYC, Intel Xeon).", "HSE06 single point, 4 runs (164 atoms): 473 to 563 s each on 16 vCPUs (AMD EPYC)."]}